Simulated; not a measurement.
{"formula": "YGeS", "space_group": "P4/nmm", "property": "Bader charges", "method": {"name": "r²SCAN, with Bader's analysis of the density", "program": "our DFT code", "known_error": "In our tests on over 100 crystals, our DFT code's and VASP's mean charges of an element differed by 0.01 e in the median, and by about 0.3 e at most, in perchlorates, where our DFT code's match a calculation with all the electrons."}, "notes": ["A Bader charge is not an oxidation state: in a salt it's usually smaller, and in an alloy it also counts how the atoms share the space.", "Our own script averages the atoms' charges, and gives any maximum of the density on a bond between two like atoms of a non-metal or metalloid to those atoms.", "Electrons between the atoms, as in an electride, count as an atom's unless the density has a maximum there."], "structure": {"origin_choice": 2, "cell": {"a": 3.769, "c": 8.843}, "sites": [["Y", "2c", 0.25, 0.25, 0.2961], ["Ge", "2a", 0.75, 0.25, 0], ["S", "2c", 0.25, 0.25, 0.6224]], "relaxed_in": "r²SCAN", "starting_structure": "a calculated one from the Alexandria database"}, "values": {"mean_charges_e": {"Y": 1.9, "Ge": -0.53, "S": -1.37}, "mean_basin_volumes_Å3": {"Y": 14.5, "Ge": 23.1, "S": 25.2}}, "ground_state": {"method": "r²SCAN", "program": "our DFT code", "energy_above_hull_meV_per_atom": 66, "magnetic_order": "none"}, "run_times": {"this_property": ["Our DFT code, r²SCAN single point with Bader charges (6 atoms, 648 k-points): 9 s on 4 vCPUs (AMD EPYC)."]}}